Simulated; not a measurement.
{"formula": "Ba2Ga6O11", "space_group": "Pnnm", "property": "infrared spectrum", "method": {"name": "r²SCAN, from the harmonic vibrations at Γ and the Born charges", "program": "dft", "known_error": "In our tests of r²SCAN on 200 measured infrared and Raman lines of 41 crystals, half of the frequencies were within 1.6% and nine in ten within 7%, soft ones worst, but no intensity was compared with a measurement."}, "notes": ["By symmetry, the optical modes are 29Ag + 29B1g + 25B2g + 25B3g, seen in Raman spectra alone; 25B1u + 33B2u + 33B3u, seen in infrared spectra alone; and 26Au, seen in neither.", "Only a few kinds of bond are examined in naming a mode's motion, so it may also stretch others.", "The lines are at their harmonic, transverse frequencies. Stability away from Γ wasn't calculated. Intensities are areas, averaged over directions and for a mole of the formula as it's written. A relative one has the largest as 100, and is null where symmetry forbids the line. Brackets give the direction of the field that is absorbed. Only the main shares of the kinetic energy are given.", "The remaining notes are on the crystal's structure and ground state.", "The gap in r²SCAN is typically 20 to 30% too narrow, by our tests."], "values": {"infrared_active_lines": 91, "strongest_line_cm-1": 371, "its_intensity_km_per_mol": 830, "total_intensity_km_per_mol": 11488, "highest_polar_longitudinal_frequency_cm-1": 804, "lines": [{"frequency_cm-1": 32, "symmetry": "B2g", "relative_intensity": null, "raman_active": true, "kinetic_energy": "Ba 68%, Ga 22%"}, {"frequency_cm-1": 38, "symmetry": "B2u (∥ b)", "relative_intensity": 0, "raman_active": false, "kinetic_energy": "Ga 49%, Ba 33%, O 18%"}, {"frequency_cm-1": 39, "symmetry": "Au", "relative_intensity": null, "raman_active": false, "kinetic_energy": "Ga 68%, O 28%"}, {"frequency_cm-1": 41, "symmetry": "B3g", "relative_intensity": null, "raman_active": true, "kinetic_energy": "Ba 64%, O 24%"}, {"frequency_cm-1": 48, "symmetry": "Au", "relative_intensity": null, "raman_active": false, "kinetic_energy": "Ba 68%, O 22%"}, {"frequency_cm-1": 49, "symmetry": "Ag", "relative_intensity": null, "raman_active": true, "kinetic_energy": "Ba 53%, Ga 33%"}, {"frequency_cm-1": 58, "symmetry": "B1u (∥ c)", "relative_intensity": 7, "raman_active": false, "kinetic_energy": "Ba 51%, Ga 32%, O 17%"}, {"frequency_cm-1": 61, "symmetry": "B3u (∥ a)", "relative_intensity": 0, "raman_active": false, "kinetic_energy": "Ga 43%, Ba 36%, O 22%"}, {"frequency_cm-1": 68, "symmetry": "B1g", "relative_intensity": null, "raman_active": true, "kinetic_energy": "Ba 84%"}, {"frequency_cm-1": 69, "symmetry": "B2u (∥ b)", "relative_intensity": 4, "raman_active": false, "kinetic_energy": "Ba 73%"}, {"frequency_cm-1": 71, "symmetry": "B2g", "relative_intensity": null, "raman_active": true, "kinetic_energy": "Ba 54%, Ga 24%, O 22%"}, {"frequency_cm-1": 71, "symmetry": "B3u (∥ a)", "relative_intensity": 0, "raman_active": false, "kinetic_energy": "Ba 59%, Ga 28%"}, {"frequency_cm-1": 77, "symmetry": "Ag", "relative_intensity": null, "raman_active": true, "kinetic_energy": "Ba 92%"}, {"frequency_cm-1": 78, "symmetry": "B1g", "relative_intensity": null, "raman_active": true, "kinetic_energy": "Ba 90%"}, {"frequency_cm-1": 79, "symmetry": "B3u (∥ a)", "relative_intensity": 6, "raman_active": false, "kinetic_energy": "Ba 71%, O 16%"}, {"frequency_cm-1": 81, "symmetry": "B1u (∥ c)", "relative_intensity": 2, "raman_active": false, "kinetic_energy": "Ba 51%, Ga 31%, O 18%"}, {"frequency_cm-1": 81, "symmetry": "B2u (∥ b)", "relative_intensity": 0, "raman_active": false, "kinetic_energy": "Ba 84%"}, {"frequency_cm-1": 86, "symmetry": "B3g", "relative_intensity": null, "raman_active": true, "kinetic_energy": "Ba 46%, Ga 31%, O 22%"}, {"frequency_cm-1": 86, "symmetry": "B3u (∥ a)", "relative_intensity": 0, "raman_active": false, "kinetic_energy": "Ba 51%, Ga 34%, O 15%"}, {"frequency_cm-1": 86, "symmetry": "B1g", "relative_intensity": null, "raman_active": true, "kinetic_energy": "Ba 48%, Ga 35%, O 17%"}, {"frequency_cm-1": 87, "symmetry": "B2u (∥ b)", "relative_intensity": 0, "raman_active": false, "kinetic_energy": "Ba 63%, Ga 25%"}, {"frequency_cm-1": 90, "symmetry": "Ag", "relative_intensity": null, "raman_active": true, "kinetic_energy": "Ba 59%, O 33%"}, {"frequency_cm-1": 94, "symmetry": "B1g", "relative_intensity": null, "raman_active": true, "kinetic_energy": "Ba 83%"}, {"frequency_cm-1": 95, "symmetry": "Au", "relative_intensity": null, "raman_active": false, "kinetic_energy": "Ba 41%, Ga 37%, O 22%"}, {"frequency_cm-1": 97, "symmetry": "B3g", "relative_intensity": null, "raman_active": true, "kinetic_energy": "Ga 42%, Ba 34%, O 25%"}, {"frequency_cm-1": 102, "symmetry": "B3u (∥ a)", "relative_intensity": 13, "raman_active": false, "kinetic_energy": "Ba 53%, Ga 24%, O 22%"}, {"frequency_cm-1": 105, "symmetry": "Ag", "relative_intensity": null, "raman_active": true, "kinetic_energy": "Ba 59%, Ga 21%, O 20%"}, {"frequency_cm-1": 105, "symmetry": "B2g", "relative_intensity": null, "raman_active": true, "kinetic_energy": "Ga 57%, O 24%, Ba 18%"}, {"frequency_cm-1": 108, "symmetry": "Au", "relative_intensity": null, "raman_active": false, "kinetic_energy": "Ba 59%, Ga 25%, O 16%"}, {"frequency_cm-1": 108, "symmetry": "B1u (∥ c)", "relative_intensity": 8, "raman_active": false, "kinetic_energy": "Ga 48%, Ba 27%, O 25%"}, {"frequency_cm-1": 115, "symmetry": "Ag", "relative_intensity": null, "raman_active": true, "kinetic_energy": "Ba 56%, O 32%"}, {"frequency_cm-1": 115, "symmetry": "B2g", "relative_intensity": null, "raman_active": true, "kinetic_energy": "Ga 51%, Ba 29%, O 19%"}, {"frequency_cm-1": 116, "symmetry": "B2u (∥ b)", "relative_intensity": 15, "raman_active": false, "kinetic_energy": "Ga 36%, O 32%, Ba 32%"}, {"frequency_cm-1": 120, "symmetry": "B3g", "relative_intensity": null, "raman_active": true, "kinetic_energy": "Ga 81%, O 17%"}, {"frequency_cm-1": 123, "symmetry": "B3u (∥ a)", "relative_intensity": 2, "raman_active": false, "kinetic_energy": "O 71%, Ga 24%"}, {"frequency_cm-1": 126, "symmetry": "B3u (∥ a)", "relative_intensity": 0, "raman_active": false, "kinetic_energy": "Ga 50%, Ba 37%"}, {"frequency_cm-1": 130, "symmetry": "Ag", "relative_intensity": null, "raman_active": true, "kinetic_energy": "Ba 56%, O 22%, Ga 22%"}, {"frequency_cm-1": 135, "symmetry": "B3g", "relative_intensity": null, "raman_active": true, "kinetic_energy": "Ga 44%, Ba 37%, O 19%"}, {"frequency_cm-1": 136, "symmetry": "Au", "relative_intensity": null, "raman_active": false, "kinetic_energy": "Ga 75%, O 18%"}, {"frequency_cm-1": 136, "symmetry": "B1u (∥ c)", "relative_intensity": 2, "raman_active": false, "kinetic_energy": "Ga 65%, Ba 20%"}, {"frequency_cm-1": 136, "symmetry": "B2u (∥ b)", "relative_intensity": 1, "raman_active": false, "kinetic_energy": "Ga 78%"}, {"frequency_cm-1": 137, "symmetry": "B3u (∥ a)", "relative_intensity": 2, "raman_active": false, "kinetic_energy": "Ga 89%"}, {"frequency_cm-1": 139, "symmetry": "B2g", "relative_intensity": null, "raman_active": true, "kinetic_energy": "Ga 80%"}, {"frequency_cm-1": 139, "symmetry": "B2u (∥ b)", "relative_intensity": 7, "raman_active": false, "kinetic_energy": "Ga 49%, Ba 32%, O 19%"}, {"frequency_cm-1": 142, "symmetry": "B1g", "relative_intensity": null, "raman_active": true, "kinetic_energy": "Ba 60%, Ga 29%"}, {"frequency_cm-1": 148, "symmetry": "B2u (∥ b)", "relative_intensity": 0, "raman_active": false, "kinetic_energy": "Ga 50%, O 36%"}, {"frequency_cm-1": 149, "symmetry": "B2g", "relative_intensity": null, "raman_active": true, "kinetic_energy": "Ga 54%, O 39%"}, {"frequency_cm-1": 154, "symmetry": "B3u (∥ a)", "relative_intensity": 0, "raman_active": false, "kinetic_energy": "Ga 56%, Ba 25%, O 19%"}, {"frequency_cm-1": 158, "symmetry": "B3g", "relative_intensity": null, "raman_active": true, "kinetic_energy": "Ga 70%, O 23%"}, {"frequency_cm-1": 160, "symmetry": "B1g", "relative_intensity": null, "raman_active": true, "kinetic_energy": "O 63%, Ga 28%"}, {"frequency_cm-1": 163, "symmetry": "B1u (∥ c)", "relative_intensity": 0, "raman_active": false, "kinetic_energy": "Ga 51%, O 44%"}, {"frequency_cm-1": 164, "symmetry": "Au", "relative_intensity": null, "raman_active": false, "kinetic_energy": "Ga 70%, O 22%"}, {"frequency_cm-1": 166, "symmetry": "B3g", "relative_intensity": null, "raman_active": true, "kinetic_energy": "Ga 85%, O 15%"}, {"frequency_cm-1": 166, "symmetry": "Ag", "relative_intensity": null, "raman_active": true, "kinetic_energy": "Ga 57%, O 40%"}, {"frequency_cm-1": 169, "symmetry": "B1u (∥ c)", "relative_intensity": 0, "raman_active": false, "kinetic_energy": "Ga 72%, O 26%"}, {"frequency_cm-1": 171, "symmetry": "Au", "relative_intensity": null, "raman_active": false, "kinetic_energy": "Ga 86%"}, {"frequency_cm-1": 173, "symmetry": "B2u (∥ b)", "relative_intensity": 6, "raman_active": false, "kinetic_energy": "Ga 73%, O 20%"}, {"frequency_cm-1": 174, "symmetry": "B2g", "relative_intensity": null, "raman_active": true, "kinetic_energy": "Ga 59%, O 33%"}, {"frequency_cm-1": 174, "symmetry": "B3u (∥ a)", "relative_intensity": 0, "raman_active": false, "kinetic_energy": "Ga 93%"}, {"frequency_cm-1": 176, "symmetry": "B2u (∥ b)", "relative_intensity": 8, "raman_active": false, "kinetic_energy": "Ga 63%, O 33%"}, {"frequency_cm-1": 177, "symmetry": "B1g", "relative_intensity": null, "raman_active": true, "kinetic_energy": "Ga 51%, O 36%"}, {"frequency_cm-1": 182, "symmetry": "B2g", "relative_intensity": null, "raman_active": true, "kinetic_energy": "O 49%, Ga 48%"}, {"frequency_cm-1": 186, "symmetry": "B3g", "relative_intensity": null, "raman_active": true, "kinetic_energy": "Ga 74%, O 23%"}, {"frequency_cm-1": 187, "symmetry": "Ag", "relative_intensity": null, "raman_active": true, "kinetic_energy": "Ga 62%, O 31%"}, {"frequency_cm-1": 191, "symmetry": "Au", "relative_intensity": null, "raman_active": false, "kinetic_energy": "Ga 74%, O 21%"}, {"frequency_cm-1": 193, "symmetry": "B1g", "relative_intensity": null, "raman_active": true, "kinetic_energy": "O 59%, Ga 37%"}, {"frequency_cm-1": 194, "symmetry": "B1u (∥ c)", "relative_intensity": 0, "raman_active": false, "kinetic_energy": "Ga 60%, O 38%"}, {"frequency_cm-1": 198, "symmetry": "B2u (∥ b)", "relative_intensity": 0, "raman_active": false, "kinetic_energy": "Ga 48%, O 47%"}, {"frequency_cm-1": 199, "symmetry": "Ag", "relative_intensity": null, "raman_active": true, "kinetic_energy": "O 69%, Ga 24%"}, {"frequency_cm-1": 205, "symmetry": "B3g", "relative_intensity": null, "raman_active": true, "kinetic_energy": "O 56%, Ga 41%"}, {"frequency_cm-1": 207, "symmetry": "B1g", "relative_intensity": null, "raman_active": true, "kinetic_energy": "O 80%, Ga 17%"}, {"frequency_cm-1": 207, "symmetry": "B3u (∥ a)", "relative_intensity": 1, "raman_active": false, "kinetic_energy": "O 59%, Ga 33%"}, {"frequency_cm-1": 207, "symmetry": "Au", "relative_intensity": null, "raman_active": false, "kinetic_energy": "O 58%, Ga 39%"}, {"frequency_cm-1": 209, "symmetry": "B2u (∥ b)", "relative_intensity": 5, "raman_active": false, "kinetic_energy": "O 71%, Ga 27%"}, {"frequency_cm-1": 213, "symmetry": "B2g", "relative_intensity": null, "raman_active": true, "kinetic_energy": "Ga 68%, O 27%"}, {"frequency_cm-1": 213, "symmetry": "B1u (∥ c)", "relative_intensity": 6, "raman_active": false, "kinetic_energy": "Ga 60%, O 31%"}, {"frequency_cm-1": 219, "symmetry": "B1g", "relative_intensity": null, "raman_active": true, "kinetic_energy": "Ga 62%, O 38%"}, {"frequency_cm-1": 221, "symmetry": "B3u (∥ a)", "relative_intensity": 9, "raman_active": false, "kinetic_energy": "Ga 57%, O 32%"}, {"frequency_cm-1": 228, "symmetry": "B2u (∥ b)", "relative_intensity": 2, "raman_active": false, "kinetic_energy": "Ga 63%, O 35%"}, {"frequency_cm-1": 232, "symmetry": "B3u (∥ a)", "relative_intensity": 0, "raman_active": false, "kinetic_energy": "Ga 64%, O 35%"}, {"frequency_cm-1": 233, "symmetry": "Ag", "relative_intensity": null, "raman_active": true, "kinetic_energy": "Ga 56%, O 43%"}, {"frequency_cm-1": 241, "symmetry": "B3g", "relative_intensity": null, "raman_active": true, "kinetic_energy": "Ga 59%, O 40%"}, {"frequency_cm-1": 241, "symmetry": "B3u (∥ a)", "relative_intensity": 27, "raman_active": false, "kinetic_energy": "Ga 56%, O 42%"}, {"frequency_cm-1": 242, "symmetry": "Au", "relative_intensity": null, "raman_active": false, "kinetic_energy": "Ga 57%, O 43%"}, {"frequency_cm-1": 244, "symmetry": "B2u (∥ b)", "relative_intensity": 0, "raman_active": false, "kinetic_energy": "Ga 75%, O 23%"}, {"frequency_cm-1": 247, "symmetry": "B1u (∥ c)", "relative_intensity": 3, "raman_active": false, "kinetic_energy": "Ga 75%, O 24%"}, {"frequency_cm-1": 247, "symmetry": "Ag", "relative_intensity": null, "raman_active": true, "kinetic_energy": "Ga 50%, O 49%"}, {"frequency_cm-1": 249, "symmetry": "B2g", "relative_intensity": null, "raman_active": true, "kinetic_energy": "Ga 67%, O 32%"}, {"frequency_cm-1": 251, "symmetry": "B1g", "relative_intensity": null, "raman_active": true, "kinetic_energy": "Ga 58%, O 40%"}, {"frequency_cm-1": 251, "symmetry": "B2u (∥ b)", "relative_intensity": 0, "raman_active": false, "kinetic_energy": "Ga 51%, O 47%"}, {"frequency_cm-1": 254, "symmetry": "Au", "relative_intensity": null, "raman_active": false, "kinetic_energy": "Ga 69%, O 30%"}, {"frequency_cm-1": 255, "symmetry": "B3u (∥ a)", "relative_intensity": 0, "raman_active": false, "kinetic_energy": "Ga 66%, O 33%"}, {"frequency_cm-1": 256, "symmetry": "B3g", "relative_intensity": null, "raman_active": true, "kinetic_energy": "Ga 61%, O 38%"}, {"frequency_cm-1": 257, "symmetry": "B1u (∥ c)", "relative_intensity": 4, "raman_active": false, "kinetic_energy": "Ga 69%, O 31%"}, {"frequency_cm-1": 258, "symmetry": "B1g", "relative_intensity": null, "raman_active": true, "kinetic_energy": "Ga 69%, O 29%"}, {"frequency_cm-1": 259, "symmetry": "B2g", "relative_intensity": null, "raman_active": true, "kinetic_energy": "Ga 81%, O 18%"}, {"frequency_cm-1": 260, "symmetry": "B2u (∥ b)", "relative_intensity": 2, "raman_active": false, "kinetic_energy": "Ga 71%, O 28%"}, {"frequency_cm-1": 261, "symmetry": "B3u (∥ a)", "relative_intensity": 15, "raman_active": false, "kinetic_energy": "Ga 67%, O 33%"}, {"frequency_cm-1": 262, "symmetry": "Au", "relative_intensity": null, "raman_active": false, "kinetic_energy": "O 60%, Ga 40%"}, {"frequency_cm-1": 264, "symmetry": "Ag", "relative_intensity": null, "raman_active": true, "kinetic_energy": "Ga 71%, O 28%"}, {"frequency_cm-1": 265, "symmetry": "B3g", "relative_intensity": null, "raman_active": true, "kinetic_energy": "O 63%, Ga 36%"}, {"frequency_cm-1": 273, "symmetry": "B1u (∥ c)", "relative_intensity": 0, "raman_active": false, "kinetic_energy": "Ga 79%, O 21%"}, {"frequency_cm-1": 274, "symmetry": "Au", "relative_intensity": null, "raman_active": false, "kinetic_energy": "Ga 64%, O 36%"}, {"frequency_cm-1": 281, "symmetry": "Ag", "relative_intensity": null, "raman_active": true, "kinetic_energy": "Ga 93%"}, {"frequency_cm-1": 282, "symmetry": "B1g", "relative_intensity": null, "raman_active": true, "kinetic_energy": "Ga 91%"}, {"frequency_cm-1": 292, "symmetry": "B2g", "relative_intensity": null, "raman_active": true, "kinetic_energy": "O 80%, Ga 20%"}, {"frequency_cm-1": 295, "symmetry": "Ag", "relative_intensity": null, "raman_active": true, "kinetic_energy": "O 84%, Ga 16%"}, {"frequency_cm-1": 295, "symmetry": "B3u (∥ a)", "relative_intensity": 4, "raman_active": false, "kinetic_energy": "O 72%, Ga 27%"}, {"frequency_cm-1": 296, "symmetry": "B1u (∥ c)", "relative_intensity": 58, "raman_active": false, "kinetic_energy": "O 84%, Ga 16%"}, {"frequency_cm-1": 297, "symmetry": "B2u (∥ b)", "relative_intensity": 11, "raman_active": false, "kinetic_energy": "O 72%, Ga 28%"}, {"frequency_cm-1": 303, "symmetry": "B3u (∥ a)", "relative_intensity": 3, "raman_active": false, "kinetic_energy": "O 72%, Ga 28%"}, {"frequency_cm-1": 305, "symmetry": "B1g", "relative_intensity": null, "raman_active": true, "kinetic_energy": "O 75%, Ga 25%"}, {"frequency_cm-1": 311, "symmetry": "B2u (∥ b)", "relative_intensity": 3, "raman_active": false, "kinetic_energy": "Ga 57%, O 42%"}, {"frequency_cm-1": 312, "symmetry": "Ag", "relative_intensity": null, "raman_active": true, "kinetic_energy": "O 76%, Ga 23%"}, {"frequency_cm-1": 313, "symmetry": "B3u (∥ a)", "relative_intensity": 27, "raman_active": false, "kinetic_energy": "Ga 56%, O 44%"}, {"frequency_cm-1": 314, "symmetry": "B3g", "relative_intensity": null, "raman_active": true, "kinetic_energy": "O 65%, Ga 34%"}, {"frequency_cm-1": 318, "symmetry": "B2g", "relative_intensity": null, "raman_active": true, "kinetic_energy": "O 77%, Ga 22%"}, {"frequency_cm-1": 322, "symmetry": "B3g", "relative_intensity": null, "raman_active": true, "kinetic_energy": "O 96%", "motion": "stretches Ga–O"}, {"frequency_cm-1": 322, "symmetry": "B2g", "relative_intensity": null, "raman_active": true, "kinetic_energy": "O 89%", "motion": "stretches Ga–O"}, {"frequency_cm-1": 330, "symmetry": "B2u (∥ b)", "relative_intensity": 48, "raman_active": false, "kinetic_energy": "O 71%, Ga 29%"}, {"frequency_cm-1": 332, "symmetry": "B2g", "relative_intensity": null, "raman_active": true, "kinetic_energy": "O 78%, Ga 22%"}, {"frequency_cm-1": 333, "symmetry": "B3g", "relative_intensity": null, "raman_active": true, "kinetic_energy": "O 79%, Ga 21%"}, {"frequency_cm-1": 339, "symmetry": "Au", "relative_intensity": null, "raman_active": false, "kinetic_energy": "O 63%, Ga 37%"}, {"frequency_cm-1": 339, "symmetry": "B1u (∥ c)", "relative_intensity": 30, "raman_active": false, "kinetic_energy": "O 63%, Ga 37%"}, {"frequency_cm-1": 342, "symmetry": "B2u (∥ b)", "relative_intensity": 23, "raman_active": false, "kinetic_energy": "O 65%, Ga 35%"}, {"frequency_cm-1": 344, "symmetry": "B3u (∥ a)", "relative_intensity": 0, "raman_active": false, "kinetic_energy": "O 72%, Ga 28%"}, {"frequency_cm-1": 344, "symmetry": "B1g", "relative_intensity": null, "raman_active": true, "kinetic_energy": "O 59%, Ga 41%"}, {"frequency_cm-1": 349, "symmetry": "Ag", "relative_intensity": null, "raman_active": true, "kinetic_energy": "O 71%, Ga 28%"}, {"frequency_cm-1": 358, "symmetry": "B1g", "relative_intensity": null, "raman_active": true, "kinetic_energy": "O 86%"}, {"frequency_cm-1": 361, "symmetry": "B3u (∥ a)", "relative_intensity": 75, "raman_active": false, "kinetic_energy": "O 74%, Ga 26%", "motion": "stretches Ga–O"}, {"frequency_cm-1": 362, "symmetry": "Ag", "relative_intensity": null, "raman_active": true, "kinetic_energy": "O 88%"}, {"frequency_cm-1": 362, "symmetry": "B2u (∥ b)", "relative_intensity": 0, "raman_active": false, "kinetic_energy": "O 78%, Ga 22%"}, {"frequency_cm-1": 365, "symmetry": "B1g", "relative_intensity": null, "raman_active": true, "kinetic_energy": "O 90%"}, {"frequency_cm-1": 370, "symmetry": "Au", "relative_intensity": null, "raman_active": false, "kinetic_energy": "O 71%, Ga 29%", "motion": "stretches Ga–O"}, {"frequency_cm-1": 371, "symmetry": "B1u (∥ c)", "relative_intensity": 100, "raman_active": false, "kinetic_energy": "O 72%, Ga 28%", "motion": "stretches Ga–O"}, {"frequency_cm-1": 386, "symmetry": "Au", "relative_intensity": null, "raman_active": false, "kinetic_energy": "O 78%, Ga 22%", "motion": "stretches Ga–O"}, {"frequency_cm-1": 389, "symmetry": "B1u (∥ c)", "relative_intensity": 43, "raman_active": false, "kinetic_energy": "O 85%, Ga 15%", "motion": "stretches Ga–O"}, {"frequency_cm-1": 389, "symmetry": "B3g", "relative_intensity": null, "raman_active": true, "kinetic_energy": "O 73%, Ga 27%"}, {"frequency_cm-1": 394, "symmetry": "B2u (∥ b)", "relative_intensity": 11, "raman_active": false, "kinetic_energy": "O 53%, Ga 47%", "motion": "stretches Ga–O"}, {"frequency_cm-1": 397, "symmetry": "B3u (∥ a)", "relative_intensity": 0, "raman_active": false, "kinetic_energy": "O 59%, Ga 41%", "motion": "stretches Ga–O"}, {"frequency_cm-1": 399, "symmetry": "Ag", "relative_intensity": null, "raman_active": true, "kinetic_energy": "O 94%", "motion": "stretches Ga–O"}, {"frequency_cm-1": 399, "symmetry": "Au", "relative_intensity": null, "raman_active": false, "kinetic_energy": "O 83%, Ga 17%"}, {"frequency_cm-1": 400, "symmetry": "B1g", "relative_intensity": null, "raman_active": true, "kinetic_energy": "O 95%", "motion": "stretches Ga–O"}, {"frequency_cm-1": 400, "symmetry": "B2g", "relative_intensity": null, "raman_active": true, "kinetic_energy": "O 67%, Ga 33%"}, {"frequency_cm-1": 406, "symmetry": "B1u (∥ c)", "relative_intensity": 42, "raman_active": false, "kinetic_energy": "O 70%, Ga 30%"}, {"frequency_cm-1": 416, "symmetry": "B2g", "relative_intensity": null, "raman_active": true, "kinetic_energy": "O 96%", "motion": "stretches Ga–O"}, {"frequency_cm-1": 416, "symmetry": "B3g", "relative_intensity": null, "raman_active": true, "kinetic_energy": "O 96%", "motion": "stretches Ga–O"}, {"frequency_cm-1": 423, "symmetry": "B2u (∥ b)", "relative_intensity": 51, "raman_active": false, "kinetic_energy": "O 73%, Ga 26%", "motion": "stretches Ga–O"}, {"frequency_cm-1": 425, "symmetry": "Ag", "relative_intensity": null, "raman_active": true, "kinetic_energy": "O 96%"}, {"frequency_cm-1": 427, "symmetry": "B1g", "relative_intensity": null, "raman_active": true, "kinetic_energy": "O 98%"}, {"frequency_cm-1": 428, "symmetry": "B3u (∥ a)", "relative_intensity": 7, "raman_active": false, "kinetic_energy": "O 71%, Ga 29%", "motion": "stretches Ga–O"}, {"frequency_cm-1": 441, "symmetry": "Ag", "relative_intensity": null, "raman_active": true, "kinetic_energy": "O 76%, Ga 24%"}, {"frequency_cm-1": 446, "symmetry": "B3u (∥ a)", "relative_intensity": 47, "raman_active": false, "kinetic_energy": "O 80%, Ga 20%", "motion": "stretches Ga–O"}, {"frequency_cm-1": 447, "symmetry": "B2u (∥ b)", "relative_intensity": 13, "raman_active": false, "kinetic_energy": "O 72%, Ga 28%"}, {"frequency_cm-1": 455, "symmetry": "Au", "relative_intensity": null, "raman_active": false, "kinetic_energy": "O 89%", "motion": "stretches Ga–O"}, {"frequency_cm-1": 456, "symmetry": "B1g", "relative_intensity": null, "raman_active": true, "kinetic_energy": "O 73%, Ga 27%"}, {"frequency_cm-1": 457, "symmetry": "B1u (∥ c)", "relative_intensity": 0, "raman_active": false, "kinetic_energy": "O 96%", "motion": "stretches Ga–O"}, {"frequency_cm-1": 457, "symmetry": "B3g", "relative_intensity": null, "raman_active": true, "kinetic_energy": "O 82%, Ga 18%", "motion": "stretches Ga–O"}, {"frequency_cm-1": 458, "symmetry": "Au", "relative_intensity": null, "raman_active": false, "kinetic_energy": "O 87%", "motion": "stretches Ga–O"}, {"frequency_cm-1": 465, "symmetry": "B2u (∥ b)", "relative_intensity": 10, "raman_active": false, "kinetic_energy": "O 92%", "motion": "stretches Ga–O"}, {"frequency_cm-1": 465, "symmetry": "Ag", "relative_intensity": null, "raman_active": true, "kinetic_energy": "O 82%, Ga 18%", "motion": "stretches Ga–O"}, {"frequency_cm-1": 466, "symmetry": "B3u (∥ a)", "relative_intensity": 39, "raman_active": false, "kinetic_energy": "O 82%, Ga 18%", "motion": "stretches Ga–O"}, {"frequency_cm-1": 468, "symmetry": "B2g", "relative_intensity": null, "raman_active": true, "kinetic_energy": "O 95%", "motion": "stretches Ga–O"}, {"frequency_cm-1": 468, "symmetry": "B3g", "relative_intensity": null, "raman_active": true, "kinetic_energy": "O 94%", "motion": "stretches Ga–O"}, {"frequency_cm-1": 470, "symmetry": "B3u (∥ a)", "relative_intensity": 4, "raman_active": false, "kinetic_energy": "O 92%", "motion": "stretches Ga–O"}, {"frequency_cm-1": 495, "symmetry": "B3u (∥ a)", "relative_intensity": 38, "raman_active": false, "kinetic_energy": "O 85%", "motion": "stretches Ga–O"}, {"frequency_cm-1": 495, "symmetry": "B2u (∥ b)", "relative_intensity": 5, "raman_active": false, "kinetic_energy": "O 80%, Ga 20%", "motion": "stretches Ga–O"}, {"frequency_cm-1": 501, "symmetry": "Ag", "relative_intensity": null, "raman_active": true, "kinetic_energy": "O 87%", "motion": "stretches Ga–O"}, {"frequency_cm-1": 502, "symmetry": "B1g", "relative_intensity": null, "raman_active": true, "kinetic_energy": "O 85%", "motion": "stretches Ga–O"}, {"frequency_cm-1": 510, "symmetry": "B1u (∥ c)", "relative_intensity": 2, "raman_active": false, "kinetic_energy": "O 75%, Ga 25%", "motion": "stretches Ga–O"}, {"frequency_cm-1": 511, "symmetry": "B2g", "relative_intensity": null, "raman_active": true, "kinetic_energy": "O 75%, Ga 25%", "motion": "stretches Ga–O"}, {"frequency_cm-1": 513, "symmetry": "B2u (∥ b)", "relative_intensity": 61, "raman_active": false, "kinetic_energy": "O 88%", "motion": "stretches Ga–O"}, {"frequency_cm-1": 514, "symmetry": "B1g", "relative_intensity": null, "raman_active": true, "kinetic_energy": "O 98%"}, {"frequency_cm-1": 514, "symmetry": "Ag", "relative_intensity": null, "raman_active": true, "kinetic_energy": "O 98%"}, {"frequency_cm-1": 524, "symmetry": "B3u (∥ a)", "relative_intensity": 27, "raman_active": false, "kinetic_energy": "O 91%", "motion": "stretches Ga–O"}, {"frequency_cm-1": 528, "symmetry": "B2u (∥ b)", "relative_intensity": 15, "raman_active": false, "kinetic_energy": "O 89%", "motion": "stretches Ga–O"}, {"frequency_cm-1": 532, "symmetry": "Au", "relative_intensity": null, "raman_active": false, "kinetic_energy": "O 90%", "motion": "stretches Ga–O"}, {"frequency_cm-1": 532, "symmetry": "B1u (∥ c)", "relative_intensity": 10, "raman_active": false, "kinetic_energy": "O 90%", "motion": "stretches Ga–O"}, {"frequency_cm-1": 539, "symmetry": "Ag", "relative_intensity": null, "raman_active": true, "kinetic_energy": "O 89%", "motion": "stretches Ga–O"}, {"frequency_cm-1": 539, "symmetry": "B1g", "relative_intensity": null, "raman_active": true, "kinetic_energy": "O 89%", "motion": "stretches Ga–O"}, {"frequency_cm-1": 556, "symmetry": "B1g", "relative_intensity": null, "raman_active": true, "kinetic_energy": "O 81%, Ga 19%", "motion": "stretches Ga–O"}, {"frequency_cm-1": 563, "symmetry": "B2u (∥ b)", "relative_intensity": 2, "raman_active": false, "kinetic_energy": "O 84%, Ga 16%", "motion": "stretches Ga–O"}, {"frequency_cm-1": 565, "symmetry": "B3u (∥ a)", "relative_intensity": 28, "raman_active": false, "kinetic_energy": "O 87%", "motion": "stretches Ga–O"}, {"frequency_cm-1": 572, "symmetry": "Ag", "relative_intensity": null, "raman_active": true, "kinetic_energy": "O 99%", "motion": "stretches Ga–O"}, {"frequency_cm-1": 572, "symmetry": "B1g", "relative_intensity": null, "raman_active": true, "kinetic_energy": "O 99%", "motion": "stretches Ga–O"}, {"frequency_cm-1": 604, "symmetry": "B2g", "relative_intensity": null, "raman_active": true, "kinetic_energy": "O 90%", "motion": "stretches Ga–O"}, {"frequency_cm-1": 605, "symmetry": "B3g", "relative_intensity": null, "raman_active": true, "kinetic_energy": "O 90%", "motion": "stretches Ga–O"}, {"frequency_cm-1": 630, "symmetry": "B2g", "relative_intensity": null, "raman_active": true, "kinetic_energy": "O 92%", "motion": "stretches Ga–O"}, {"frequency_cm-1": 630, "symmetry": "B3g", "relative_intensity": null, "raman_active": true, "kinetic_energy": "O 92%", "motion": "stretches Ga–O"}, {"frequency_cm-1": 636, "symmetry": "B2u (∥ b)", "relative_intensity": 68, "raman_active": false, "kinetic_energy": "O 92%", "motion": "stretches Ga–O"}, {"frequency_cm-1": 637, "symmetry": "B1u (∥ c)", "relative_intensity": 57, "raman_active": false, "kinetic_energy": "O 89%", "motion": "stretches Ga–O"}, {"frequency_cm-1": 638, "symmetry": "Au", "relative_intensity": null, "raman_active": false, "kinetic_energy": "O 89%", "motion": "stretches Ga–O"}, {"frequency_cm-1": 665, "symmetry": "B3u (∥ a)", "relative_intensity": 28, "raman_active": false, "kinetic_energy": "O 89%", "motion": "stretches Ga–O"}, {"frequency_cm-1": 665, "symmetry": "B3g", "relative_intensity": null, "raman_active": true, "kinetic_energy": "O 90%", "motion": "stretches Ga–O"}, {"frequency_cm-1": 666, "symmetry": "Au", "relative_intensity": null, "raman_active": false, "kinetic_energy": "O 90%", "motion": "stretches Ga–O"}, {"frequency_cm-1": 667, "symmetry": "Ag", "relative_intensity": null, "raman_active": true, "kinetic_energy": "O 90%", "motion": "stretches Ga–O"}, {"frequency_cm-1": 667, "symmetry": "B3u (∥ a)", "relative_intensity": 46, "raman_active": false, "kinetic_energy": "O 90%", "motion": "stretches Ga–O"}, {"frequency_cm-1": 669, "symmetry": "B2g", "relative_intensity": null, "raman_active": true, "kinetic_energy": "O 91%", "motion": "stretches Ga–O"}, {"frequency_cm-1": 669, "symmetry": "B1u (∥ c)", "relative_intensity": 63, "raman_active": false, "kinetic_energy": "O 91%", "motion": "stretches Ga–O"}, {"frequency_cm-1": 683, "symmetry": "B3g", "relative_intensity": null, "raman_active": true, "kinetic_energy": "O 91%", "motion": "stretches Ga–O"}, {"frequency_cm-1": 684, "symmetry": "B2g", "relative_intensity": null, "raman_active": true, "kinetic_energy": "O 91%", "motion": "stretches Ga–O"}, {"frequency_cm-1": 688, "symmetry": "Au", "relative_intensity": null, "raman_active": false, "kinetic_energy": "O 91%", "motion": "stretches Ga–O"}, {"frequency_cm-1": 688, "symmetry": "B1u (∥ c)", "relative_intensity": 0, "raman_active": false, "kinetic_energy": "O 91%", "motion": "stretches Ga–O"}, {"frequency_cm-1": 689, "symmetry": "Au", "relative_intensity": null, "raman_active": false, "kinetic_energy": "O 94%", "motion": "stretches Ga–O"}, {"frequency_cm-1": 689, "symmetry": "B1u (∥ c)", "relative_intensity": 0, "raman_active": false, "kinetic_energy": "O 95%", "motion": "stretches Ga–O"}, {"frequency_cm-1": 712, "symmetry": "B1g", "relative_intensity": null, "raman_active": true, "kinetic_energy": "O 95%", "motion": "stretches Ga–O"}, {"frequency_cm-1": 712, "symmetry": "Ag", "relative_intensity": null, "raman_active": true, "kinetic_energy": "O 95%", "motion": "stretches Ga–O"}, {"frequency_cm-1": 715, "symmetry": "B2u (∥ b)", "relative_intensity": 53, "raman_active": false, "kinetic_energy": "O 90%", "motion": "stretches Ga–O"}, {"frequency_cm-1": 740, "symmetry": "B3g", "relative_intensity": null, "raman_active": true, "kinetic_energy": "O 93%", "motion": "stretches Ga–O"}, {"frequency_cm-1": 743, "symmetry": "B1g", "relative_intensity": null, "raman_active": true, "kinetic_energy": "O 91%", "motion": "stretches Ga–O"}, {"frequency_cm-1": 744, "symmetry": "Au", "relative_intensity": null, "raman_active": false, "kinetic_energy": "O 93%", "motion": "stretches Ga–O"}, {"frequency_cm-1": 744, "symmetry": "B2u (∥ b)", "relative_intensity": 0, "raman_active": false, "kinetic_energy": "O 92%", "motion": "stretches Ga–O"}, {"frequency_cm-1": 745, "symmetry": "B2g", "relative_intensity": null, "raman_active": true, "kinetic_energy": "O 93%", "motion": "stretches Ga–O"}, {"frequency_cm-1": 747, "symmetry": "B3u (∥ a)", "relative_intensity": 6, "raman_active": false, "kinetic_energy": "O 91%", "motion": "stretches Ga–O"}, {"frequency_cm-1": 749, "symmetry": "B1u (∥ c)", "relative_intensity": 34, "raman_active": false, "kinetic_energy": "O 93%", "motion": "stretches Ga–O"}, {"frequency_cm-1": 755, "symmetry": "Ag", "relative_intensity": null, "raman_active": true, "kinetic_energy": "O 91%", "motion": "stretches Ga–O"}, {"frequency_cm-1": 755, "symmetry": "B1g", "relative_intensity": null, "raman_active": true, "kinetic_energy": "O 91%", "motion": "stretches Ga–O"}, {"frequency_cm-1": 783, "symmetry": "B2g", "relative_intensity": null, "raman_active": true, "kinetic_energy": "O 98%", "motion": "stretches Ga–O"}, {"frequency_cm-1": 784, "symmetry": "B1u (∥ c)", "relative_intensity": 0, "raman_active": false, "kinetic_energy": "O 98%", "motion": "stretches Ga–O"}, {"frequency_cm-1": 786, "symmetry": "B2u (∥ b)", "relative_intensity": 23, "raman_active": false, "kinetic_energy": "O 95%", "motion": "stretches Ga–O"}, {"frequency_cm-1": 798, "symmetry": "B3g", "relative_intensity": null, "raman_active": true, "kinetic_energy": "O 95%", "motion": "stretches Ga–O"}, {"frequency_cm-1": 799, "symmetry": "Au", "relative_intensity": null, "raman_active": false, "kinetic_energy": "O 94%", "motion": "stretches Ga–O"}, {"frequency_cm-1": 800, "symmetry": "B3u (∥ a)", "relative_intensity": 2, "raman_active": false, "kinetic_energy": "O 92%", "motion": "stretches Ga–O"}, {"frequency_cm-1": 802, "symmetry": "Ag", "relative_intensity": null, "raman_active": true, "kinetic_energy": "O 92%", "motion": "stretches Ga–O"}, {"frequency_cm-1": 806, "symmetry": "B1g", "relative_intensity": null, "raman_active": true, "kinetic_energy": "O 91%", "motion": "stretches Ga–O"}]}, "structure": {"cell": {"a": 5.096, "b": 22.998, "c": 8.805}, "sites": [["Ba", "4g", 0.0335, 0.155, 0], ["Ba", "4g", 0.3936, 0.6402, 0], ["Ga", "2a", 0, 0, 0], ["Ga", "2c", 0, 0.5, 0], ["Ga", "4e", 0, 0, 0.3328], ["Ga", "8h", 0.0103, 0.4272, 0.3207], ["Ga", "8h", 0.1137, 0.2868, 0.2058], ["O", "4g", 0.0605, 0.2989, 0], ["O", "4g", 0.3275, 0.0546, 0], ["O", "4g", 0.3279, 0.456, 0], ["O", "8h", 0.0063, 0.6529, 0.3208], ["O", "8h", 0.0278, 0.7835, 0.2632], ["O", "8h", 0.1442, 0.951, 0.1633], ["O", "8h", 0.1777, 0.548, 0.1576]], "relaxed_in": "r²SCAN", "starting_structure": "a calculated one from the Materials Project"}, "ground_state": {"method": "r²SCAN", "program": "dft", "energy_above_hull_meV_per_atom": 0, "magnetic_order": "none"}, "notes_on_the_results": {"notes": ["The Born charges, as means over directions and each element's atoms, are 2.70 for Ba, 2.90 for Ga and −2.07 for O. A line's dipole needn't follow from the mean Born charges, since their principal values run from −3.02 to −1.51 for O."]}, "run_times": {"this_property": ["r²SCAN DFPT Γ-point phonons, permittivity and Born charges with their ground state (76 atoms, 15 k-points, further k-points of its own for the field's response): 10 min on 16 vCPUs (AMD EPYC)."]}}